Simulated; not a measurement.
{"formula": "FeSi4As4", "space_group": "P1", "property": "point defect", "of": {"defect": "Si vacancy", "site": ["Si", "1a", 0.2402, 0.3536, 0.4351]}, "method": {"name": "r²SCAN supercell at one k-point, searched from several starting structures in PBEsol, corrected for its size, and set against HSE06's band edges", "program": "VASP 6.6.1, with our DFT code for the band edges and the permittivity, and pydefect 0.10.1 for the correction"}, "notes": ["Two or more of the vacancy's holes can bond the anions around it in many ways, and the search began from few of those. In our tests on cations' vacancies a wider one lowered some states by over 1 eV, and changed the stable charges of 25 of 38, mostly by adding a positive one low in the gap. So at the charges that hold that many holes the energy may be too high, and a stable charge or a level may be missing or wrong.", "The remaining notes are on the crystal's structure and ground state.", "r²SCAN puts the magnetic metals Cr, Fe and Co too low in energy beside many of their compounds, so one that has been made can seem unstable, most of all where that element is among its competing phases.", "The gap in r²SCAN is typically 20 to 30% too narrow, by our tests."], "caution": "Some of these results are doubtful; see the notes after them.", "values": {"host_band_gap_eV": 1.75, "stable_charges": [1, 0, -1, -2, -3], "further_charges_may_be_stable": true, "transition_levels": [{"charges": "+1/0", "above_valence_band_eV": null, "below_conduction_band_eV": null}, {"charges": "0/-1", "above_valence_band_eV": null, "below_conduction_band_eV": null}, {"charges": "-1/-2", "above_valence_band_eV": null, "below_conduction_band_eV": null}, {"charges": "-2/-3", "above_valence_band_eV": 1.52, "below_conduction_band_eV": 0.23}], "formation_energy_with_fermi_level_at_valence_band_top_eV": {"+1": null, "0": null, "-1": null, "-2": 4.21, "-3": 5.73, "-4": 7.55}, "formation_energy_with_fermi_level_in_mid_gap_eV": null, "growth_for_these_energies": {"favours_the_defect": "most", "chemical_potentials_from_elements_at_0_K_eV": {"Si": -0.26}, "in_equilibrium_with": ["the phases into which the crystal would decompose, in its place", "solid SiAs₂ from the Materials Project", "solid FeSi₂ from the Materials Project", "solid FeAs₂ from the Materials Project"]}, "opposite_growth": {"chemical_potentials_from_elements_at_0_K_eV": {"Si": -0.16}, "in_equilibrium_with": ["the phases into which the crystal would decompose, in its place", "solid SiAs₂ from the Materials Project", "solid SiAs (structure by analogy)"], "adds_to_formation_energy_eV": 0.1}, "unpaired_electrons": {"+1": 1, "0": null, "-1": 1, "-2": null, "-3": 1}}, "structure": {"cell": {"a": 5.073, "b": 5.781, "c": 6.3, "alpha": 85.16, "beta": 68.42, "gamma": 70.17}, "sites": [["Fe", "1a", 0, 0, 0], ["Si", "1a", 0.2402, 0.3536, 0.4351], ["Si", "1a", 0.3345, 0.6206, 0.8926], ["Si", "1a", 0.6936, 0.7943, 0.2132], ["Si", "1a", 0.8551, 0.98, 0.7082], ["As", "1a", 0.1617, 0.0223, 0.3142], ["As", "1a", 0.3335, 0.2321, 0.7744], ["As", "1a", 0.6372, 0.4163, 0.1194], ["As", "1a", 0.7621, 0.6573, 0.5694]], "relaxed_in": "r²SCAN", "starting_structure": "a calculated one from the Alexandria database"}, "ground_state": {"method": "r²SCAN", "program": "our DFT code", "energy_above_hull_meV_per_atom": 82, "magnetic_order": "none"}, "notes_on_the_results": {"notes": ["Charges from +2 to −4 were calculated, in a supercell of 54 atoms whose images lie 9.8 Å apart. There, at one mean-value k-point, away from Γ, VASP relaxed 25 defect structures with PBEsol, and then, with r²SCAN, the best at each charge that the defect held. A relaxation stops, often at its first step in the second functional, once it is predicted to gain under 4 meV more in the first or 8 meV in the second, and that gain is counted. One that runs out of steps may have up to 50 meV left. The size correction (after Kumagai and Oba) uses a static permittivity of 18 to 21 by axis. Of three sites it is on the one that is lowest at a charge of 0, by 0.25 and 0.71 eV in PBEsol. Its other charges were started only there, and on another site its levels may differ. Of the four sites that Si has, only three were calculated.", "Aligned by the mean electrostatic potential, HSE06's valence-band top lies 0.50 eV below r²SCAN's, and its conduction-band bottom 0.06 eV above r²SCAN's, whose gap is 1.18 eV with the supercell's settings. Unless it is said below, a deep level stays put while those edges move, so its depth changes by that edge's shift.", "At a charge of +1 the hole has a wide orbital made of the band's own states, so that hole's energy is counted from the valence-band top, and moves with it from r²SCAN to HSE06. It isn't clear whether one of its orbitals shifts with a band edge from r²SCAN to HSE06, which leaves its formation energy and its level (−1/−2) unsettled.", "At a charge of 0, with two unpaired electrons and 37% of the atoms' spin on one Fe, its 4 nearest As (at first 2.32 to 2.36 Å away) move by up to 0.3 Å inwards. At a charge of −1, with one unpaired electron and 66% of the atoms' spin on one Fe and one As, its 4 nearest As (at first 2.32 to 2.36 Å away) move by up to 0.2 Å inwards. At a charge of +1, with one unpaired electron and 60% of the atoms' spin on two Fe, its 4 nearest As (at first 2.32 to 2.36 Å away) move by up to 0.2 Å outwards and 0.3 Å inwards. At a charge of −2, with two unpaired electrons and 57% of the atoms' spin on two Fe and one As, its 4 nearest As (at first 2.32 to 2.36 Å away) move about 0.15 Å inwards. At a charge of −3, with one unpaired electron and 54% of the atoms' spin on one Fe and one As, its 4 nearest As (at first 2.32 to 2.36 Å away) move about 0.2 Å inwards.", "These energies put the crystal 82 meV per atom above its competing phases of other formulas, so it is taken as level with them, which narrows the chemical potentials' range or fixes them.", "The following capture's numbers are only for information, and aren't settled, since the energy of one of its two charges isn't. At a charge of −1 the defect can capture a hole from the valence-band top, which frees 0.92 eV. The atoms then move, by 1.6 amu^½ Å in mass-weighted distance, and give 0.13 eV to phonons, so the emission peaks at 0.78 eV. By the forces that set off that motion, the phonons' mean energy is 32 meV, and so the Huang–Rhys factor is 4.0. That makes the band 0.15 eV wide at half its height in the cold, and 0.21 eV at 300 K. The two states' parabolas cross 1.2 eV up, which is the classical barrier to capture without light. Any error in HSE06's gap passes into these energies.", "The spin isn't settled, since with no unpaired electrons the charge of 0 lies only about 0.03 eV higher than with two; and with no unpaired electrons the charge of −2 lies only about 0.09 eV higher than with two. This method has missed carriers that trap themselves on low-spin Co in its oxides, so it may miss one on Fe here, and a level near a band edge may in truth be deeper. That near the conduction-band bottom, and at so high a charge, (−2/−3) may not lie in the gap at all, given the error of the correction for the cell's size.", "These numbers aren't settled, and are only for information. With the Fermi level at the valence-band top, the formation energy came out at 2.13 eV at a charge of +2, 1.89 eV at +1, 2.08 eV at 0 and 3.00 eV at −1. Counted from the valence-band top, the runs put the level (+1/0) at 0.20 eV, the level (0/−1) at 0.92 eV and the level (−1/−2) at 1.22 eV. In mid-gap the formation energy came out at 2.08 eV.", "No growth is in equilibrium with so unstable a crystal. Its own atoms' chemical potentials are on average 0.08 eV higher than those that are used, and one element's may be many times that, which would shift the formation energies, but not the levels.", "The size correction reaches 2.4 eV, so the energy at a charge of −3 and −4 is less sure. Each charge's spin was chosen at a k-point that splits degenerate levels, and in PBEsol unless another came close there, so a higher one may be the true one. HSE06 may make the gap of a non-magnetic compound of Fe far too wide, as it does pyrite's by over 1 eV, so levels may lie nearer one edge or both than is given. The edges' error also passes into the formation energies of charged states, and of those with a shallow or localised carrier."], "on_the_method": {"known_error": "This sort of defect wasn't checked systematically, but donors' levels deeper than 0.1 eV were 0.4 eV from measured ones on average, and anion vacancies' 0.6 eV; formation energies were 0.5 eV off for Schottky and Frenkel pairs, nearly all in halides, and a like calculation of neutral oxygen vacancies was 0.8 eV off."}}, "run_times": {"this_property": ["Our DFT code, r²SCAN single point (9 atoms, 75 k-points): 14 s on 4 vCPUs (AMD EPYC).", "Our DFT code, HSE06 single point with band energies (9 atoms, 120 k-points, bands at 8 k-points): 4.3 min on 16 vCPUs (AMD EPYC).", "Our DFT code, r²SCAN single point with band energies (9 atoms, 150 k-points, bands at 4 k-points): 14 s on 4 vCPUs (AMD EPYC).", "Our DFT code, r²SCAN DFPT Γ-point phonons, permittivity and Born charges with their ground state (9 atoms, 150 k-points, further k-points of its own for the field's response): 55 s on 16 vCPUs (AMD EPYC).", "pydefect, finite-size charge corrections, 28 runs: 2 s each on 4 vCPUs, summing to 56 s.", "Its runs, timed or not, include those on the perfect crystal, and any on an element, but not those behind its hull of competing phases."]}}